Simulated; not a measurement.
{"formula": "KZn4AsP2", "space_group": "R-3m", "property": "spin–orbit splittings at the band edges", "method": {"name": "r²SCAN with spin–orbit coupling", "program": "dft", "known_error": "In our tests on 11 semiconductors with no atom heavier than tellurium, r²SCAN's split-off energies were typically 5% under the measured ones (in Carrier and Wei, arXiv:cond-mat/0403409), while its gaps are usually too narrow, and its spin splittings have had only one test against measurement (Sakano et al., arXiv:1205.3005)."}, "notes": ["The bands, and so the gap, were made self-consistent with spin–orbit coupling, with no atom moved.", "The crystal has an inversion, which with time reversal keeps every level twofold, so no band's spins are split.", "Coordinates of k are in the reciprocal axes of the conventional cell."], "values": {"r²SCAN_gap_without_the_coupling_eV": 0.79, "r²SCAN_gap_with_the_coupling_eV": 0.73, "valence_top_at": "Γ", "conduction_bottom_at": "near k = (0.4, 0, 1.19)", "valence_spin_splitting_meV": 0, "valence_spin_splitting_coefficient_α_eV_Å": 0, "conduction_spin_splitting_meV": 0, "conduction_spin_splitting_coefficient_α_eV_Å": 0}, "structure": {"cell": {"a": 4.054, "c": 34.715}, "sites": [["K", "3a", 0, 0, 0], ["Zn", "6c", 0, 0, 0.1982], ["Zn", "6c", 0, 0, 0.4114], ["As", "3b", 0, 0, 0.5], ["P", "6c", 0, 0, 0.266]], "relaxed_in": "r²SCAN", "starting_structure": "a calculated one from the Open Quantum Materials Database"}, "ground_state": {"method": "r²SCAN", "program": "dft", "energy_above_hull_meV_per_atom": 10, "magnetic_order": "none"}, "notes_on_the_results": {"notes": ["Without the coupling, neither edge is a threefold level that lies clear of the other bands, so no split-off energy is given.", "The remaining notes are on the crystal's structure and ground state.", "The crystal lies 10 meV per atom above another structure of this formula, one from our own calculations in space group Cmcm.", "At its size, the gap in r²SCAN is typically 20 to 40% too narrow, by our tests, and can be under half the real one."]}, "run_times": {"this_property": ["r²SCAN+SOC single point with band energies (8 atoms, 100 k-points, with a search for the band edges over many further k-points): 20 s on 16 vCPUs (Intel Xeon)."]}}